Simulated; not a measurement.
{"formula": "Ca2PdAu3Zn4", "space_group": "P-4m2", "property": "Bader charges", "method": {"name": "r²SCAN, with Bader's analysis of the density", "program": "our DFT code", "known_error": "In our tests on over 100 crystals, our DFT code's and VASP's mean charges of an element differed by 0.01 e in the median, and by about 0.3 e at most, in perchlorates, where our DFT code's match a calculation with all the electrons."}, "notes": ["Sites are numbered by element in the order of the structure's list, and are given only where an element's atoms differ by 0.05 e or more.", "A Bader charge is not an oxidation state: in a salt it's usually smaller, and in an alloy it also counts how the atoms share the space.", "Our own script averages the atoms' charges, and gives any maximum of the density on a bond between two like atoms of a non-metal or metalloid to those atoms.", "Electrons between the atoms, as in an electride, count as an atom's unless the density has a maximum there.", "The values leave out spin–orbit coupling."], "values": {"mean_charges_e": {"Ca": 1.46, "Pd": -0.51, "Au": -1.12, "Zn": 0.23}, "charges_of_unlike_sites_e": {"Au1": -0.8, "Au2": -1.28, "Zn1": 0.31, "Zn2": 0.3, "Zn3": 0.16}, "mean_basin_volumes_Å3": {"Ca": 14.2, "Pd": 21.1, "Au": 27.2, "Zn": 15.6}}, "structure": {"cell": {"a": 4.131, "c": 11.333}, "sites": [["Ca", "2g", 0, 0.5, 0.2487], ["Pd", "1a", 0, 0, 0], ["Au", "1b", 0.5, 0.5, 0], ["Au", "2g", 0, 0.5, 0.6434], ["Zn", "1c", 0.5, 0.5, 0.5], ["Zn", "1d", 0, 0, 0.5], ["Zn", "2g", 0, 0.5, 0.8665]], "relaxed_in": "r²SCAN", "starting_structure": "a calculated one from the Alexandria database"}, "ground_state": {"method": "r²SCAN", "program": "our DFT code", "energy_above_hull_meV_per_atom": 39, "magnetic_order": "none"}, "run_times": {"this_property": ["Our DFT code, r²SCAN single point with Bader charges (10 atoms, 432 k-points): 40 s on 4 vCPUs (AMD EPYC)."]}}